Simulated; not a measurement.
{"formula": "Bi2In4S9", "space_group": "P-3c1", "property": "point defect", "of": {"defect": "interstitial S"}, "method": {"name": "r²SCAN supercell at one k-point, searched from several starting structures in PBEsol, corrected for its size, and set against HSE06's band edges", "program": "VASP 6.6.1, with our DFT code for the band edges and the permittivity, and pydefect 0.10.1 for the correction"}, "notes": ["Charges from +4 to −2 were calculated, in a supercell of 90 atoms whose images lie 11.7 Å apart. There, at one mean-value k-point, away from Γ, VASP relaxed 23 defect structures with PBEsol, and then, with r²SCAN, the best at each charge that the defect held. A relaxation stops, often at its first step in the second functional, once it is predicted to gain under 4 meV more in the first or 8 meV in the second, and that gain is counted. One that runs out of steps may have up to 50 meV left. The size correction (after Kumagai and Oba) uses a static permittivity of 25 to 29 by axis.", "The remaining notes are on the crystal's structure and ground state.", "Without spin–orbit coupling, the gap in r²SCAN of a compound of Pb, Bi or Po can be far wider than the real one, as it is in PbTe and Bi₂Te₃.", "With spin–orbit coupling a gap in r²SCAN is usually too narrow, so it needn't be nearer the real one than the gap without."], "caution": "Some of these results are doubtful; see the notes after them.", "values": {"host_band_gap_eV": 1.95, "stable_charges": [4, 2, 0, -2], "further_charges_may_be_stable": true, "transition_levels": [{"charges": "+4/+2", "above_valence_band_eV": 0.18, "below_conduction_band_eV": 1.77}, {"charges": "+2/0", "above_valence_band_eV": 0.65, "below_conduction_band_eV": 1.3}, {"charges": "0/-2", "above_valence_band_eV": 1.67, "below_conduction_band_eV": 0.28}], "formation_energy_with_fermi_level_at_valence_band_top_eV": {"+4": -0.7, "+3": -0.24, "+2": -0.34, "+1": 0.51, "0": 0.96, "-1": 3.23, "-2": 4.31}, "formation_energy_with_fermi_level_in_mid_gap_eV": 0.96, "growth_for_these_energies": {"favours_the_defect": "most", "chemical_potentials_from_elements_at_0_K_eV": {"S": 0.0}, "in_equilibrium_with": ["the phases into which the crystal would decompose, in its place", "elemental S"]}, "opposite_growth": {"chemical_potentials_from_elements_at_0_K_eV": {"S": -0.73}, "in_equilibrium_with": ["the phases into which the crystal would decompose, in its place", "elemental Bi", "solid In₂S₃ from the Materials Project", "solid BiInS₃ (structure by analogy)"], "adds_to_formation_energy_eV": 0.73}, "capture_of_a_carrier": {"charge_before": 2, "captures": "electron", "zero_phonon_line_eV": 1.1, "relaxation_energy_eV": 0.98, "mean_phonon_energy_meV": null, "huang_rhys_factor": null, "classical_barrier_to_nonradiative_capture_eV": null, "emission_peak_if_radiative_eV": null, "emission_width_at_300_K_eV": null}}, "structure": {"cell": {"a": 6.765, "c": 18.208}, "sites": [["Bi", "4c", 0, 0, 0.146], ["In", "4d", "1/3", "2/3", 0.0199], ["In", "4d", "1/3", "2/3", 0.3154], ["S", "6f", 0.32, 0, 0.25], ["S", "12g", 0.0343, 0.3829, 0.919]], "relaxed_in": "r²SCAN", "starting_structure": "a calculated one from the Alexandria database"}, "ground_state": {"method": "r²SCAN", "program": "our DFT code", "energy_above_hull_meV_per_atom": 54, "magnetic_order": "none"}, "notes_on_the_results": {"notes": ["Aligned by the mean electrostatic potential, HSE06's valence-band top lies 0.26 eV below r²SCAN's, and its conduction-band bottom 0.10 eV above r²SCAN's, whose gap is 1.59 eV with the supercell's settings. These values leave out spin–orbit coupling, which narrows the ground state's gap by 0.22 eV. Unless it is said below, a deep level stays put while those edges move, so its depth changes by that edge's shift.", "The level (+4/+2) takes more than one electron at once (negative U), and there the charge +3 lies 0.28 eV higher. The level (+2/0) takes more than one electron at once (negative U), and there the charge +1 lies 0.20 eV higher. The level (0/−2) takes more than one electron at once (negative U), and there the charge −1 lies 0.60 eV higher.", "At a charge of −2, it has 2 Bi at 2.69 Å, 2 In at 2.73 Å and 3 S at 3.03 to 3.21 Å, and one S atom has moved 1.4 Å away from it. At a charge of 0, it has 1 S at 2.06 Å and 1 In at 2.44 Å, and one S atom has moved 0.9 Å away from it. At a charge of +2, it has 2 S at 2.07 Å. At a charge of +4, it has 3 S at 2.07 to 2.12 Å.", "These energies put the crystal 54 meV per atom above its competing phases of other formulas, so it is taken as level with them, which narrows the chemical potentials' range or fixes them.", "At a charge of +2 the defect can capture an electron from the conduction-band bottom, which frees 1.10 eV. The atoms then rearrange, by 41.9 amu^½ Å in mass-weighted distance, and give 0.98 eV to phonons, so the emission peaks at 0.11 eV. Of that relaxation, 0.07 eV is the correction for the cell's size, mostly for the ions' polarisation beyond it. The motion and its forces are only those within the cell. An atom moves by 1.5 Å or more, so that distance is too long if a like site lies nearer. By the forces that set off that motion, the phonons' mean energy is 10 meV, and so the Huang–Rhys factor is 99. That makes the band 0.23 eV wide at half its height in the cold, and 0.53 eV at 300 K. The two states' parabolas cross 0.00 eV up, which is the classical barrier to capture without light. Any error in HSE06's gap passes into these energies. This capture is at the level (+2/+1), 0.85 eV above the valence-band top and 1.10 eV below the conduction-band bottom. That isn't among the levels above, since the state at a charge of +1 misses being stable by 0.20 eV where it comes nearest. In that state, with one unpaired electron and 63% of the atoms' spin on two S, it has 1 S at 1.99 Å, and one S atom has moved 0.8 Å away from it. One pair of parabolas doesn't describe so long a move, so the phonons' energy, the Huang–Rhys factor and the barrier can't be trusted. By these energies so much of what the capture frees goes to phonons that it would hardly give light, so its peak and width are only for information. In our tests in GaN, this method's emission peaks were 0.15 to 0.9 eV too low.", "That near the valence-band top, and at so high a charge, (+4/+2) may not lie in the gap at all, given the error of the correction for the cell's size. That near the conduction-band bottom, and at so high a charge, (0/−2) may not lie in the gap at all, given the error of the correction for the cell's size. The search stops at a charge of +4, though the defect has more electrons to lose. So a level may be missing, and the formation energy too high where the Fermi level is low.", "With the Fermi level less than 0.18 eV above the valence-band top its energy is below zero, so it would form until it had pushed the Fermi level back. No growth is in equilibrium with so unstable a crystal. Its own atoms' chemical potentials are on average 0.05 eV higher than those that are used, and one element's may be many times that, which would shift the formation energies, but not the levels.", "The level (+4/+2) lies inside r²SCAN's own valence band, and would leave the gap if it moved with that edge to HSE06's. Each charge's spin was chosen at a k-point that splits degenerate levels, and in PBEsol unless another came close there, so a higher one may be the true one. Only its likeliest places were calculated, so a lower one may have been missed. Only the nearest neighbours are listed, so longer bonds may be left out.", "The remaining notes are on the crystal's structure and ground state.", "Another structure of this formula, a measured one (COD 2107395) in space group P2_1/m, lies 48 meV per atom below the crystal.", "The ground state's band edges weren't searched for again with spin–orbit coupling, so its gap with that may be too wide."], "on_the_method": {"known_error": "This sort of defect wasn't checked systematically, but donors' levels deeper than 0.1 eV were 0.4 eV from measured ones on average, and anion vacancies' 0.6 eV; formation energies were 0.5 eV off for Schottky and Frenkel pairs, nearly all in halides, and a like calculation of neutral oxygen vacancies was 0.8 eV off."}}, "run_times": {"this_property": ["Our DFT code, r²SCAN single point (30 atoms, 36 k-points): 20 s on 4 vCPUs (AMD EPYC).", "Our DFT code, HSE06 single point with band energies (30 atoms, 36 k-points, bands at 2 k-points): 3.6 min on 32 vCPUs (AMD EPYC).", "Our DFT code, r²SCAN single point with band energies (30 atoms, 36 k-points, bands at 4 k-points): 18 s on 16 vCPUs (AMD EPYC).", "Our DFT code, r²SCAN DFPT Γ-point phonons, permittivity and Born charges with their ground state (30 atoms, 36 k-points, further k-points of its own for the field's response): 2.3 min on 16 vCPUs (AMD EPYC).", "pydefect, finite-size charge corrections, 36 runs: 2 to 7 s each on 4 vCPUs (AMD EPYC), summing to 99 s.", "Its runs, timed or not, include those on the perfect crystal, and any on an element, but not those behind its hull of competing phases."]}}